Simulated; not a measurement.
{"formula": "Sc2Mg2Cu2AuZn", "space_group": "P-4m2", "property": "vacancy", "of": {"defect": "Au vacancy", "charge": 0}, "method": {"name": "r²SCAN supercell, relaxed in a fixed cell", "program": "dft", "known_error": "In 25 pure metals the vacancy's energy was 0.3 eV from the measured one on average and up to 1.1 eV off; no alloy or metallic compound was checked, and of magnetic compounds only two oxides, whose O vacancies were 0.3 and 0.9 eV too high."}, "notes": ["It is in a supercell of 64 atoms that repeats every 11.2 Å.", "In the compound the chemical potential of Au is at most its element's, and wherever it is lower, the vacancy costs less by as much.", "The values leave out spin–orbit coupling."], "values": {"formation_energy_with_its_atom_put_in_its_element_eV": 2.08, "the_same_with_no_atom_moved_eV": 2.19, "element_as": "fcc Au (space group Fm-3m)", "change_of_net_moment_muB": 0.0}, "structure": {"cell": {"a": 4.575, "c": 6.485}, "sites": [["Sc", "2g", 0, 0.5, 0.2514], ["Mg", "2g", 0, 0.5, 0.7481], ["Cu", "1a", 0, 0, 0], ["Cu", "1c", 0.5, 0.5, 0.5], ["Au", "1b", 0.5, 0.5, 0], ["Zn", "1d", 0, 0, 0.5]], "relaxed_in": "r²SCAN", "starting_structure": "a calculated one from the Open Quantum Materials Database"}, "ground_state": {"method": "r²SCAN", "program": "dft", "energy_above_hull_meV_per_atom": 37, "magnetic_order": "none"}, "notes_on_the_results": {"notes": ["Relaxing moves the nearest atoms: 4 Sc by 0.16 Å inwards; 4 Mg by 0.05 Å outwards; 6 Cu by 0.04 Å outwards.", "A learned potential (PET-OMat) gave DFT its first guess, and found no other low minimum by pushing the atoms around this vacancy."]}, "run_times": {"this_property": ["The learned potential PET-OMat, relaxations of a supercell with a vacancy (63 atoms, 1 defect position): 33 s on 16 vCPUs (AMD EPYC).", "r²SCAN relaxation in a fixed cell, 2 runs (3×3×3 k-mesh, 4 steps): 63 s (63 atoms) and 74 s (64 atoms) on 16 vCPUs (Intel Xeon).", "r²SCAN single point, 4 runs (63 atoms): from 39 s (3×3×3 k-mesh) to 2.0 min (5×5×5 k-mesh) on 16 vCPUs, summing to 4.4 min.", "r²SCAN single point, 2 runs (8 atoms): 18 s (216 k-points) and 33 s (1,000 k-points) on 4 vCPUs (Intel Xeon).", "Together these used 2.0 vCPU-hours.", "Its runs, timed or not, include those on the perfect crystal, but not any shared ones behind its element's energy."]}}